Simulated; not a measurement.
{"formula": "K2CaThTe4", "space_group": "P2/m", "property": "spin–orbit splittings at the band edges", "method": {"name": "r²SCAN with spin–orbit coupling", "program": "dft", "known_error": "In our tests on 11 semiconductors with no atom heavier than tellurium, r²SCAN's split-off energies were typically 5% under the measured ones (in Carrier and Wei, arXiv:cond-mat/0403409), while its gaps are usually too narrow, and its spin splittings have had only one test against measurement (Sakano et al., arXiv:1205.3005)."}, "notes": ["The bands, and so the gap, were made self-consistent with spin–orbit coupling, with no atom moved.", "The crystal has an inversion, which with time reversal keeps every level twofold, so no band's spins are split.", "The remaining notes are on the crystal's structure and ground state.", "The gap in r²SCAN+rVV10 is typically 20 to 30% too narrow, by our tests.", "With spin–orbit coupling a gap in r²SCAN+rVV10 is usually too narrow, so it needn't be nearer the real one than the gap without."], "structure": {"cell": {"a": 7.902, "b": 4.611, "c": 8.498, "beta": 108.09}, "sites": [["K", "1a", 0, 0, 0], ["K", "1e", 0.5, 0.5, 0], ["Ca", "1f", 0, 0.5, 0.5], ["Th", "1g", 0.5, 0, 0.5], ["Te", "2m", 0.2453, 0, 0.7147], ["Te", "2n", 0.2658, 0.5, 0.2829]], "relaxed_in": "r²SCAN+rVV10", "starting_structure": "a calculated one from the Alexandria database"}, "values": {"r²SCAN_gap_without_the_coupling_eV": 1.7, "r²SCAN_gap_with_the_coupling_eV": 1.49, "valence_top_at": "Γ", "conduction_bottom_at": "Γ", "valence_spin_splitting_meV": 0, "valence_spin_splitting_coefficient_α_eV_Å": 0, "conduction_spin_splitting_meV": 0, "conduction_spin_splitting_coefficient_α_eV_Å": 0}, "ground_state": {"method": "r²SCAN+rVV10", "program": "dft", "energy_above_hull_meV_per_atom": 4, "magnetic_order": "none"}, "notes_on_the_results": {"notes": ["Without the coupling, the valence edge at Γ has three levels within 249 meV. With it, the second pair of levels there lies 156 meV lower than the first, and the third 756 meV lower. The closest fit to one threefold level has a split-off energy of 649 meV. That doesn't count as a value, since without the coupling another level lies 551 meV lower, and the coupling here may be strong enough to mingle the two.", "Without the coupling, the conduction edge isn't a threefold level that lies clear of the other bands, so it gets no split-off energy."]}, "run_times": {"this_property": ["r²SCAN single point, 2 runs (8 atoms): 9 s (32 k-points) and 21 s (140 k-points) on 4 vCPUs (Intel Xeon).", "r²SCAN single point with band energies (8 atoms, 32 k-points, bands at 92 k-points): 7 s on 16 vCPUs (Intel Xeon).", "r²SCAN single point with band energies (8 atoms, 32 k-points, bands at 5 k-points): 10 s on 4 vCPUs (Intel Xeon).", "r²SCAN+SOC single point with band energies (8 atoms, 32 k-points, with a search for the band edges over many further k-points): 15 s on 16 vCPUs (Intel Xeon).", "Together these used 8.5 vCPU-minutes."]}}